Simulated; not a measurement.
{"formula": "MgZn7Se8", "space_group": "F-43m", "property": "a dopant's or impurity's charge states, levels and formation energy", "of": {"defect": "interstitial Cr"}, "series": ["Guests between the atoms in MgZn7Se8 (F-43m)", "Cr between the atoms in different crystals"], "results": {"r²SCAN": {"method": {"name": "r²SCAN supercell at one k-point, searched from several starting structures in PBEsol, corrected for its size, and set against HSE06's band edges, with the energies of the states that are stable or nearly so from a larger supercell of 128 atoms", "program": "VASP 6.6.1 for the supercells and the alignment of the band edges, and our DFT code for the host's permittivities, gap in HSE06 and competing phases, with our own scripts for the search, the relaxations and the size correction", "known_error": "As it's run here, against 10 measured levels of interstitials (all in Si or Ge), this method was 0.08 eV off on average, or 7% of the gap (18% at worst), where guessing mid-gap is 27% off. Any that it didn't find in the gap (2) count as at its edge. That passed our mark. The tests of the method as it's run here weren't blind: the calculation, and our rules for which values count, were refined after results on those cases had been seen, though nothing was fitted to them. Formation energies were checked only for 8 interstitial 3d metals in Si, and were 0.43 eV (16%) from measured ones on average, and mostly too low.", "formation_energies": "They are VASP's, all raised by 0.06 eV, which is our DFT code's difference from it on single points at a charge of +1, each with its own elements. That is because VASP's PAW files here are lighter."}, "values": {"host_band_gap_in_HSE06_eV": 2.5, "stable_charges": [2, 1, 0], "further_charges_may_be_stable": true, "transition_levels": [{"charges": "+2/+1", "above_valence_band_eV": 0.84, "below_conduction_band_eV": 1.65}, {"charges": "+1/0", "above_valence_band_eV": null, "below_conduction_band_eV": null}], "formation_energy_with_fermi_level_at_valence_band_top_eV": {"+4": 0.32, "+3": -0.4, "+2": -0.51, "+1": 0.33, "0": null}, "formation_energy_with_fermi_level_in_mid_gap_eV": 1.58, "growth_for_these_energies": {"favours_the_defect": "most", "chemical_potentials_from_elements_at_0_K_eV": {"Cr": 0.0}, "in_equilibrium_with": ["elemental Cr"]}, "unpaired_electrons": {"+2": 4, "+1": 5}, "capture_of_a_carrier": {"charge_before": 2, "captures": "electron", "zero_phonon_line_eV": 1.65, "relaxation_energy_eV": 0.48, "mean_phonon_energy_meV": null, "huang_rhys_factor": null, "classical_barrier_to_nonradiative_capture_eV": null, "emission_peak_if_radiative_eV": 1.18, "emission_width_at_300_K_eV": null}}, "bader_charges": {"method": "Bader's partition of r²SCAN's density in our DFT code, on VASP's structures and spins, in units of e. They are usually much smaller than formal charges.", "by_the_cell's_charge": {"+2": {"guest": 1.1, "nearest_neighbours": [{"element": "Zn", "count": 4, "mean_charge": 0.8, "in_the_perfect_crystal": 0.84}, {"element": "Se", "count": 6, "mean_charge": -0.95, "in_the_perfect_crystal": -0.94}]}, "+1": {"guest": 0.78, "nearest_neighbours": [{"element": "Zn", "count": 6, "mean_charge": 0.82, "in_the_perfect_crystal": 0.84}, {"element": "Se", "count": 4, "mean_charge": -0.91, "in_the_perfect_crystal": -0.84}]}}}, "second_code": {"method": "Our DFT code repeated the stable states in r²SCAN as single points on VASP's structures and spins, with its own PAW files and its own energies of the elements. It then searched each for a lower electronic state, with the spin free and the atoms held. The structures, the band edges, any change in a larger supercell and any hydrogen-like estimate are taken from the first calculation, so those aren't checked.", "levels_above_valence_band": {"(+2/+1)": {"VASP_eV": 0.84, "dft_eV": 0.89, "difference_as_percent_of_the_gap": 2.0}}, "formation_energy_from_the_elements_in_mid_gap": {"VASP_eV": 1.52, "dft_eV": 1.58, "difference_as_percent": 4.0}, "search_by_charge": {"+2": "It found no state more than 0.05 eV lower.", "+1": "It found no state more than 0.05 eV lower."}}}, "HSE06": {"method": {"name": "HSE06 supercell at one k-point, with the atoms relaxed from where r²SCAN left them after a search in PBEsol, and corrected for its size, with r²SCAN's changes of energy in a larger supercell of 128 atoms", "program": "Our DFT code, after the semilocal runs in VASP 6.6.1, with our own scripts for the search, the relaxations and the size correction", "known_error": "As it's run here, against 9 measured levels of interstitials (all in Si or Ge), this method was 0.13 eV off on average, or 12% of the gap (28% at worst), where guessing mid-gap is 26% off. Any that it didn't find in the gap (2) count as at its edge. That missed our pass mark, since it lacked over a fifth of the levels. It gave no value for 1 more. The tests of the method as it's run here weren't blind: the calculation, and our rules for which values count, were refined after results on those cases had been seen, though nothing was fitted to them."}, "values": {"host_band_gap_eV": 2.5, "stable_charges": [2, 1, 0], "further_charges_may_be_stable": true, "transition_levels": [{"charges": "+2/+1", "above_valence_band_eV": 0.93, "below_conduction_band_eV": 1.57}, {"charges": "+1/0", "above_valence_band_eV": null, "below_conduction_band_eV": null}], "capture_of_a_carrier": {"charge_before": 2, "captures": "electron", "zero_phonon_line_eV": 1.57, "relaxation_energy_eV": 0.52, "mean_phonon_energy_meV": null, "huang_rhys_factor": null, "classical_barrier_to_nonradiative_capture_eV": null, "emission_peak_if_radiative_eV": 1.05, "emission_width_at_300_K_eV": null}}}, "DD-RSH-CAM": {"method": {"name": "DD-RSH-CAM supercell at one k-point, with the atoms relaxed from where r²SCAN left them after a search in PBEsol, and corrected for its size, with r²SCAN's changes of energy in a larger supercell of 128 atoms", "program": "Our DFT code, after the semilocal runs in VASP 6.6.1, with our own scripts for the search, the relaxations and the size correction", "known_error": "As it's run here, against 9 measured levels of interstitials (all in Si or Ge), this method was 0.23 eV off on average, or 20% of the gap (54% at worst), and mostly too high, where guessing mid-gap is 26% off. Any that it didn't find in the gap (2) count as at its edge. That missed our pass mark, since it lacked over a fifth of the levels. It gave no value for 1 more. The tests of the method as it's run here weren't blind: the calculation, and our rules for which values count, were refined after results on those cases had been seen, though nothing was fitted to them."}, "values": {"host_band_gap_eV": 3.2, "stable_charges": [2, 1, 0], "further_charges_may_be_stable": true, "transition_levels": [{"charges": "+2/+1", "above_valence_band_eV": 1.51, "below_conduction_band_eV": 1.69}, {"charges": "+1/0", "above_valence_band_eV": null, "below_conduction_band_eV": null}], "capture_of_a_carrier": {"charge_before": 2, "captures": "electron", "zero_phonon_line_eV": 1.69, "relaxation_energy_eV": 0.42, "mean_phonon_energy_meV": null, "huang_rhys_factor": null, "classical_barrier_to_nonradiative_capture_eV": null, "emission_peak_if_radiative_eV": 1.27, "emission_width_at_300_K_eV": null}}}}, "agreement": "The functionals r²SCAN, HSE06 and DD-RSH-CAM agree that this defect can turn positive (a donor level), and that it is stable at a charge of +2, +1 and 0. A level counts here however deep it is, and needn't dope the crystal. Further charges may be stable in each. The one level that can be compared is (+2/+1): r²SCAN, HSE06 and DD-RSH-CAM put it 34%, 37% and 47% of the way up their gaps, and differ by 13% of the gap. Levels that aren't settled in r²SCAN, HSE06 and DD-RSH-CAM are left out of this comparison, and may differ more. These results aren't independent: the hybrids start from r²SCAN's structures and spins, or from each other's, and try no other charge, and r²SCAN takes HSE06's band edges.", "formation_energy_from_the_elements_in_mid_gap": {"about": "The guest comes from its element at 0 K, and any atom that it replaces returns to its own, so no compound limits their chemical potentials. The Fermi level is in the middle of HSE06's gap, and each method has its own lowest charge there. The elements have r²SCAN's structures and magnetic orders in each method, but for weak moments and moves worth under 0.05 eV, and any change that r²SCAN found in a larger supercell is added in each. Unless it's noted otherwise, the r²SCAN and rev-vdW-DF2 values are VASP's, shifted by our DFT code's difference from it on single points in r²SCAN. The HSE06 value comes from the same code and supercells as its levels, with no dispersion forces. The rev-vdW-DF2 value comes from single points in VASP on r²SCAN's structures and spins, at each charge within 0.5 eV of the lowest in r²SCAN. HSE06's and rev-vdW-DF2's formation energies haven't been checked against measurements.", "r²SCAN": {"program": "VASP, shifted towards our DFT code", "charge": 1, "energy_eV": 1.58}, "HSE06": {"no_value": "It isn't settled in this method."}, "rev-vdW-DF2": {"program": "VASP, shifted towards our DFT code", "charge": 1, "energy_eV": 2.19}, "agreement": {"on_the_sign": "they agree", "spread_eV": 0.61, "spread_as_percent_of_the_mean_size": 32}}, "explaining_quantities": {"about": "These are for the first supercell, and the charges that came out stable, except those whose energy is only an estimate. Each functional relaxes from the last one's structure, and stops once it's predicted to gain under 8 meV more (16 in r²SCAN, after its first step), so distances may be a few hundredths of an Å off its own minimum, or still the last one's. One k-point can split bonds that should be equal, by as much as 6% for a soft centre in a narrow gap, and so a splitting of that size doesn't show a real distortion. A guest's move off its site may be false too. Orbitals are Kohn–Sham ones at the supercell's one k-point, which misses the band edges, and count from that functional's own valence-band top with no correction for the cell's charge, so they aren't transition levels. The nearest atoms needn't all be bonded.", "host_band_edges_on_r²SCAN's_structure_with_the_mean_potentials_aligned": {"r²SCAN": {"valence_band_top_eV": 0.0, "conduction_band_bottom_eV": 1.95}, "HSE06": {"valence_band_top_eV": -0.34, "conduction_band_bottom_eV": 2.16}}, "host_static_permittivity_in_r²SCAN_principal_values": [9.2, 9.2, 9.2], "r²SCAN": {"moments_and_shares": "within VASP's atomic spheres", "by_charge": {"+2": {"nearest_atoms_Å": {"Se": [2.69, 2.69, 2.73, 2.74, 2.87, 2.97], "Zn": [2.72, 2.72, 2.74, 2.74]}, "largest_move_of_a_host_atom_Å": 0.29, "the_cell's_moment_μB": 4, "moment_on_the_guest_μB": 3.41, "highest_filled_orbital": {"eV": 0.32, "percent_on_the_guest": 64}, "lowest_empty_orbital": {"eV": 0.92, "percent_on_the_guest": 70}}, "+1": {"nearest_atoms_Å": {"Se": [2.56, 2.56, 2.56, 2.57], "Zn": [2.9, 2.91, 2.92, 2.93, 2.95, 2.95]}, "largest_move_of_a_host_atom_Å": 0.16, "the_cell's_moment_μB": 5, "moment_on_the_guest_μB": 3.71, "highest_filled_orbital": {"eV": 0.95, "percent_on_the_guest": 75}, "lowest_empty_orbital": {"eV": 2.63, "percent_on_the_guest": 2}}}}, "HSE06": {"moments_and_shares": "Hirshfeld's and Voronoi's, in our DFT code", "by_charge": {"+2": {"nearest_atoms_Å": {"Se": [2.67, 2.67, 2.71, 2.71, 2.85, 2.94], "Zn": [2.74, 2.74, 2.75, 2.76]}, "largest_move_of_a_host_atom_Å": 0.3, "the_cell's_moment_μB": 4, "moment_on_the_guest_μB": 3.67, "highest_filled_orbital": {"eV": -0.09, "percent_on_the_guest": 26}, "lowest_empty_orbital": {"eV": 2.01, "percent_on_the_guest": 62}}, "+1": {"nearest_atoms_Å": {"Se": [2.56, 2.56, 2.56, 2.57], "Zn": [2.91, 2.91, 2.93, 2.93, 2.94, 2.95]}, "largest_move_of_a_host_atom_Å": 0.16, "the_cell's_moment_μB": 5, "moment_on_the_guest_μB": 4.16, "highest_filled_orbital": {"eV": 0.67, "percent_on_the_guest": 56}, "lowest_empty_orbital": {"eV": 3.2, "percent_on_the_guest": 4}}}}, "DD-RSH-CAM": {"moments_and_shares": "Hirshfeld's and Voronoi's, in our DFT code", "by_charge": {"+2": {"nearest_atoms_Å": {"Se": [2.69, 2.69, 2.72, 2.72, 2.85, 2.92], "Zn": [2.76, 2.76, 2.77, 2.78]}, "largest_move_of_a_host_atom_Å": 0.31, "the_cell's_moment_μB": 4, "moment_on_the_guest_μB": 3.72, "highest_filled_orbital": {"eV": -0.22, "percent_on_the_guest": 2}, "lowest_empty_orbital": {"eV": 3.4, "percent_on_the_guest": 64}}, "+1": {"nearest_atoms_Å": {"Se": [2.56, 2.56, 2.56, 2.57], "Zn": [2.92, 2.92, 2.94, 2.94, 2.95, 2.95]}, "largest_move_of_a_host_atom_Å": 0.15, "the_cell's_moment_μB": 5, "moment_on_the_guest_μB": 4.28, "highest_filled_orbital": {"eV": 0.41, "percent_on_the_guest": 45}, "lowest_empty_orbital": {"eV": 3.89, "percent_on_the_guest": 4}}}}}, "structure": {"host": {"relaxed_in": "r²SCAN", "relaxed_by": "our DFT code", "cell": {"a": 11.404}, "sites": [["Mg", "4a", 0, 0, 0], ["Zn", "4b", 0.5, 0.5, 0.5], ["Zn", "24g", 0.0001, 0.25, 0.25], ["Se", "16e", 0.128, 0.128, 0.128], ["Se", "16e", 0.6251, 0.6251, 0.6251]], "starting_structure": "an ordered model of a disordered alloy, made by putting other elements into a structure from the Materials Project or the Crystallography Open Database and relaxing it with the learned potential PET-OMat"}, "defect_in_r²SCAN": {"supercell_vectors_Å": [[0.0, 11.404, 0.0], [-11.404, 0.0, 0.0], [0.0, 0.0, 11.404]], "the_16_nearest_atoms_from_the_guest_by_charge_Å": {"+2": [["Se", -0.03, -2.69, -0.01], ["Se", -2.69, -0.02, -0.02], ["Zn", 1.54, -1.53, -1.63], ["Zn", -1.53, 1.55, -1.64], ["Se", 2.73, 0.0, 0.03], ["Zn", 1.52, 1.52, 1.69], ["Se", 0.0, 2.74, 0.03], ["Zn", -1.52, -1.51, 1.7], ["Se", -0.02, -0.02, -2.87], ["Se", 0.0, 0.0, 2.97], ["Mg", 1.44, -4.24, 1.44], ["Zn", 1.46, 4.25, -1.41], ["Mg", -4.24, 1.45, 1.44], ["Zn", 4.26, 1.46, -1.41], ["Zn", -4.26, -1.47, -1.41], ["Zn", -1.46, -4.26, -1.41]], "+1": [["Se", -1.47, -1.5, -1.46], ["Se", 1.49, 1.48, -1.46], ["Se", -1.47, 1.47, 1.5], ["Se", 1.48, -1.48, 1.5], ["Zn", 0.0, -0.02, -2.9], ["Zn", 0.0, 2.91, 0.03], ["Zn", 2.92, -0.01, 0.02], ["Zn", -2.93, -0.02, 0.02], ["Zn", 0.02, -2.95, 0.01], ["Zn", 0.0, -0.01, 2.95], ["Se", -1.39, 1.39, -4.3], ["Se", -4.31, 1.39, -1.39], ["Se", -1.39, 4.31, -1.38], ["Se", 1.4, -1.41, -4.3], ["Se", 4.33, -1.41, -1.38], ["Se", 1.4, 4.32, 1.42]]}}}, "notes": {"on all the methods": ["Charges from +4 to 0 were calculated, in a supercell of 64 atoms whose images lie 11.4 Å apart. There, at one mean-value k-point, away from Γ, VASP relaxed 171 defect structures with PBEsol, and then, with r²SCAN, the best at each charge that the defect held. A relaxation stops, often at its first step in the second functional, once it is predicted to gain under 4 meV more in the first or 8 meV in the second (16 after its first step), and that gain is counted. One that runs out of steps may have up to 50 meV left. The size correction (after Kumagai and Oba) uses a static permittivity of 9.2. Of the structures in PBEsol, 96 began from random places, at charges of +3, +2, +1 and 0, and six of these came to no usable end. An earlier best structure at each such charge was also relaxed further in PBEsol, towards a tolerance of 0.2 meV. Where PBEsol left other forms near the best there, the lowest few were relaxed in r²SCAN too. Last, seven in PBEsol began from the best structure of a nearby charge. That stage, with its finds carried to nearby charges, lowered the first supercell's own state by 0.12 eV at +3, 0.13 eV at +1 and 0.07 eV at 0.", "Only its likeliest places and some random ones were calculated, so a lower one may have been missed.", "A guest that takes a host atom's site, and leaves that atom between the others, can count as this defect too, but the search often misses such forms. The values aren't compared with those of the two as separate defects, which may cost less.", "Only the nearest neighbours are listed, so longer bonds may be left out.", "Every value leaves out spin–orbit coupling, which in r²SCAN narrows the host's gap by 0.12 eV (6%).", "The host was relaxed with its symmetry kept. On a coarser k-mesh that both codes took, VASP's gap with the supercell's PAW files differs from our DFT code's in HSE06 by −0.019 eV (−0.7%), and in DD-RSH-CAM by −0.023 eV (−0.7%).", "DD-RSH-CAM's share of exact exchange comes from the electronic permittivity in r²SCAN, and wasn't made self-consistent. Fitted to the screening in the random-phase approximation on r²SCAN's bands, its inverse range is 1.22 Å⁻¹.", "The search can still miss a lower structure. In 91 settled defects of a random sample, twelve further random starting structures at each charge that they held lowered the least energy at some Fermi level by over 0.1 eV in 11, in r²SCAN's first supercell. The median of those falls was 0.4 eV (17% of the gap), and the largest 1.9 eV. Counting unstable charges too, 27 of 424 states fell by over 0.1 eV. This record's search had one more round than was tested there, and how often that still misses a structure wasn't measured.", "At a charge of +3, +1 and 0, the search's last stage replaced its earlier state, for a gain of under 0.5 eV. That earlier state could still be the lower in a larger supercell or a hybrid.", "To scale any error here, 0.1 eV is 4% of this crystal's gap in HSE06. The tests and other runs of ours that the methods' notes cite mostly used earlier builds of the programs."], "on r²SCAN": ["Aligned by the mean electrostatic potential, HSE06's valence-band top lies 0.34 eV below r²SCAN's, and its conduction-band bottom 0.20 eV above r²SCAN's, whose gap is 1.95 eV with the supercell's settings. Unless it is said below, a deep level stays put while those edges move, so its depth changes by that edge's shift.", "With r²SCAN, VASP also relaxed the states that are stable or nearly so in a larger supercell, of 128 atoms whose images lie 16.1 Å apart, and corrected them likewise. That changed their energies by +0.05 eV at +3, +0.02 eV at +2 and +0.03 eV at +1. The results include those changes, while the structures and the relaxation that follows a capture are the first cell's. Any other charge takes the change of the nearest one that was repeated. Counting from the valence-band top, the first cell alone gave (+2/+1) at 0.83 eV; (+1/0) not settled.", "The level (+1/0) isn't given: a further electron may well be held like the one before it, but this method can't show how deeply. It isn't known whether the defect can turn negative.", "At a charge of +2, with four unpaired electrons and 95% of the atoms' spin on one Cr, it has 6 Se at 2.69 to 2.97 Å and 4 Zn at 2.73 Å. At a charge of +1, with five unpaired electrons and 94% of the atoms' spin on one Cr, it has 4 Se at 2.56 Å and 6 Zn at 2.90 to 2.95 Å.", "At a charge of +2 the defect can capture an electron from the conduction-band bottom, which frees 1.65 eV. The atoms then rearrange, by 34.4 amu^½ Å in mass-weighted distance, and give 0.48 eV to phonons, so the emission peaks at 1.18 eV. Of that relaxation, 0.10 eV is the correction for the cell's size, mostly for the ions' polarisation beyond it. The motion and its forces are only those within the cell. An atom moves by 1.5 Å or more, even to the nearest copy of the final structure. Any error in HSE06's gap passes into these energies. So this capture's relaxation probably includes a step from one well to another, which one pair of parabolas doesn't describe, and no phonon energy, Huang–Rhys factor, barrier or width is given. This isn't the light of a transition within Cr's own d or f shells, which wasn't calculated. In our tests of an earlier version of this method in GaN, emission peaks were 0.15 to 0.9 eV too low, or 4 to 26% of its gap.", "Where Cr has a partly filled d or f shell, its levels are less sure, since r²SCAN misplaces such a shell.", "These further numbers aren't settled. By r²SCAN's own states, at +4, +3, +2, +1 and 0, (+1/0) lies 0.33 eV inside the conduction band.", "These numbers aren't settled, and are only for information. With the Fermi level at the valence-band top, the formation energy came out at 2.80 eV or less at a charge of 0. A bound isn't a run's energy, but that of the next charge with a weakly bound carrier added.", "With the Fermi level less than 0.26 eV above the valence-band top its energy is below zero, so it would form until it had pushed the Fermi level back.", "The size correction reaches 3.0 eV in the first supercell, so the energy at a charge of +4 and +3 is less sure. HSE06 often makes so wide a gap too narrow, by a few tenths of an eV or, in the widest, by over 2 eV, so levels may lie further from one edge or both than is given, and one just inside the true gap may be missed. The edges' error also passes into the formation energies of charged states, and of those with a shallow or localised carrier.", "The chemical potentials rest on energies at 0 K in r²SCAN, by our DFT code, of the elements, the host and any competing phases, each relaxed within its symmetry and searched for lower magnetic states in small cells. Those phases were picked from lists of known and predicted crystals by earlier calculations and learned potentials' estimates, so one may have been missed. Unmeasured cells that seem to be only the host with a little of the guest weren't counted."], "on HSE06": ["Our DFT code then relaxed the perfect cell and six of the defect's structures in HSE06, on the same lattice. The perfect cell's atoms hardly moved. The valence-band top and the gap of 2.50 eV are HSE06's by our DFT code for the crystal's own cell, whose atoms were relaxed likewise, but on a k-mesh and with its symmetry kept. That hardly changed the gap.", "At each structure's end our DFT code searched for a lower electronic state, with the net spin free. The atoms were held in that search, so it can miss a state that is lower only once they have moved. For the states that count it found none more than 0.03 eV lower.", "With r²SCAN, VASP also relaxed the states that are stable or nearly so in a larger supercell, of 128 atoms whose images lie 16.1 Å apart, and corrected them likewise. That changed their energies by +0.05 eV at +3, +0.02 eV at +2 and +0.03 eV at +1. HSE06 wasn't run in that cell, and its energies at those charges are given the same changes. Any other charge takes the change of the nearest one that was repeated.", "As the Fermi level rises through the gap, the defect's charge goes from +2 to +1, then 0. (+2/+1) lies 0.93 eV above the valence-band top and 1.57 eV below the conduction-band bottom. (+1/0) isn't settled: at a charge of 0, a further electron may well be held like the one before it, but this method can't show by how much. It isn't known whether the defect can turn negative.", "Counting from the valence-band top, the study from r²SCAN's energies, in the same gap, has (+2/+1) at 0.84 eV; (+1/0) not settled.", "At a charge of +2, with four unpaired electrons and 91% of the atoms' spin on one Cr, it has 6 Se at 2.67 to 2.94 Å and 4 Zn at 2.75 Å. At a charge of +1, with five unpaired electrons and 83% of the atoms' spin on one Cr, it has 4 Se at 2.56 Å and 6 Zn at 2.91 to 2.95 Å.", "The defect's own relaxation in HSE06 gained 0.02 eV at +4, 0.02 eV at +3, 0.01 eV at +2, 0.01 eV at +1 and 0.03 eV at 0.", "At a charge of +2 the defect can capture an electron from the conduction-band bottom, which frees 1.57 eV. The atoms then rearrange, by 34.5 amu^½ Å in mass-weighted distance, and give 0.52 eV to phonons, so the emission peaks at 1.05 eV. Of that relaxation, 0.10 eV is the correction for the cell's size, mostly for the ions' polarisation beyond it. The motion and its forces are only those within the cell. An atom moves by 1.5 Å or more, even to the nearest copy of the final structure. Any error in HSE06's gap passes into these energies. So this capture's relaxation probably includes a step from one well to another, which one pair of parabolas doesn't describe, and no phonon energy, Huang–Rhys factor, barrier or width is given. This isn't the light of a transition within Cr's own d or f shells, which wasn't calculated. This hybrid's light, as it's calculated here, wasn't checked against measurement.", "Where Cr has a partly filled d or f shell, its levels are less sure, since its starting structures and spins come from semilocal functionals, and a hybrid too can misplace such a shell.", "These further numbers aren't settled. By HSE06's own states, at +4, +3, +2, +1 and 0, (+1/0) lies 0.53 eV inside the conduction band.", "HSE06 often makes so wide a gap too narrow, by a few tenths of an eV or, in the widest, by over 2 eV, so levels may lie further from one edge or both than is given, and one just inside the true gap may be missed."], "on DD-RSH-CAM": ["Our DFT code then relaxed the perfect cell and six of the defect's structures in DD-RSH-CAM, on the same lattice. The perfect cell's atoms moved by up to 0.01 Å, which gained 0.02 eV, and the defect's structures were given the same moves beforehand. The valence-band top and the gap of 3.20 eV are DD-RSH-CAM's by our DFT code for the crystal's own cell, whose atoms were relaxed likewise, but on a k-mesh and with its symmetry kept. That hardly changed the gap. DD-RSH-CAM's share of exact exchange falls from 100% at short range to 16% at long range, which is the inverse of the crystal's electronic permittivity, and is half way between at 0.4 Å.", "At each structure's end our DFT code searched for a lower electronic state, with the net spin free. The atoms were held in that search, so it can miss a state that is lower only once they have moved. For the states that count it found none more than 0.03 eV lower.", "With r²SCAN, VASP also relaxed the states that are stable or nearly so in a larger supercell, of 128 atoms whose images lie 16.1 Å apart, and corrected them likewise. That changed their energies by +0.05 eV at +3, +0.02 eV at +2 and +0.03 eV at +1. DD-RSH-CAM wasn't run in that cell, and its energies at those charges are given the same changes. Any other charge takes the change of the nearest one that was repeated.", "As the Fermi level rises through the gap, the defect's charge goes from +2 to +1, then 0. (+2/+1) lies 1.51 eV above the valence-band top and 1.69 eV below the conduction-band bottom. (+1/0) isn't settled: at a charge of 0, a further electron may well be held like the one before it, but this method can't show by how much. It isn't known whether the defect can turn negative.", "Counting from the valence-band top, the study from r²SCAN's energies, in HSE06's gap of 2.5 eV, has (+2/+1) at 0.84 eV; (+1/0) not settled. That puts (+2/+1) 1.65 eV below HSE06's conduction-band bottom.", "At a charge of +2, with four unpaired electrons and 93% of the atoms' spin on one Cr, it has 6 Se at 2.69 to 2.92 Å and 4 Zn at 2.77 Å. At a charge of +1, with five unpaired electrons and 86% of the atoms' spin on one Cr, it has 4 Se at 2.56 Å and 6 Zn at 2.92 to 2.95 Å.", "In DD-RSH-CAM some of the charge is in a band at a charge of +4, so that state is left out.", "The defect's own relaxation in DD-RSH-CAM gained 0.05 eV at +3, 0.03 eV at +2, 0.01 eV at +1 and 0.04 eV at 0.", "At a charge of +2 the defect can capture an electron from the conduction-band bottom, which frees 1.69 eV. The atoms then rearrange, by 34.5 amu^½ Å in mass-weighted distance, and give 0.42 eV to phonons, so the emission peaks at 1.27 eV. Of that relaxation, 0.10 eV is the correction for the cell's size, mostly for the ions' polarisation beyond it. The motion and its forces are only those within the cell. An atom moves by 1.5 Å or more, even to the nearest copy of the final structure. Any error in DD-RSH-CAM's gap passes into these energies. So this capture's relaxation probably includes a step from one well to another, which one pair of parabolas doesn't describe, and no phonon energy, Huang–Rhys factor, barrier or width is given. This isn't the light of a transition within Cr's own d or f shells, which wasn't calculated. This hybrid's light, as it's calculated here, wasn't checked against measurement.", "Where Cr has a partly filled d or f shell, its levels are less sure, since its starting structures and spins come from semilocal functionals, and a hybrid too can misplace such a shell.", "These further numbers aren't settled. By DD-RSH-CAM's own states, at +4, +3, +2, +1 and 0, (+1/0) lies 0.49 eV inside the conduction band."]}, "run_times": ["HSE06 single point, with a search for lower states, in our DFT code, 2 runs (64 to 65 atoms): 618 to 665 s each on 8 vCPUs (Intel Xeon).", "HSE06 relaxation, with a search for lower states, in our DFT code, 8 runs (64 to 65 atoms): 282 to 2,132 s each on 8 vCPUs (AMD EPYC, Intel Xeon).", "HSE06 band edges of the host in our DFT code, 2 runs (16 atoms): 51 to 56 s each on 16 vCPUs (AMD EPYC, Intel Xeon).", "HSE06 relaxation of the host's own cell in our DFT code (16 atoms): 105 s on 8 vCPUs (Intel Xeon).", "DD-RSH-CAM single point, with a search for lower states, in our DFT code, 2 runs (64 to 65 atoms): 798 to 967 s each on 8 vCPUs (AMD EPYC, Intel Xeon).", "DD-RSH-CAM relaxation, with a search for lower states, in our DFT code, 8 runs (64 to 65 atoms): 1,167 to 4,324 s each on 8 vCPUs (AMD EPYC, Intel Xeon).", "DD-RSH-CAM band edges of the host in our DFT code, 2 runs (16 atoms): 73 to 107 s each on 16 vCPUs (AMD EPYC).", "DD-RSH-CAM relaxation of the host's own cell in our DFT code (16 atoms): 224 s on 8 vCPUs (Intel Xeon).", "HSE06 single point of a reference in our DFT code (2 atoms): 29 s on 8 vCPUs (AMD EPYC).", "r²SCAN single point, with a search for lower states, in our DFT code, 3 runs (64 to 65 atoms): 103 to 195 s each on 8 vCPUs (AMD EPYC, Intel Xeon).", "r²SCAN single point of a reference in our DFT code (2 atoms): 8 s on 8 vCPUs (AMD EPYC)."]}